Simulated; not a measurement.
{"fragment": "CH3C(CH2)CH3", "formula": "C4H8", "face": "Ru(10-11)", "about": "Part of a network of reactions for the thermal atomic layer deposition of Ru on itself. The slab was cut from the crystal at rev-vdW-DF2's lattice (a = 2.711, c = 4.276 Å), and is 6.5 Å thick, with its lowest 50% of atoms held. In rev-vdW-DF2 its surface energy is 10% above that of the lowest face that was tried, (0001). In rev-vdW-DF2's tests of this slab with Cl, CO and an adatom, a finer k-mesh than the energies' moved an energy of adsorption by up to 0.02 eV (1.0%), a wider cell (where the site was the same) by 0.008 eV (0.4%), and more held layers by 0.09 eV (4.8%), where the percentages are of those energies' mean size.", "method": "Plane-wave PAW DFT. rev-vdW-DF2 made the structures and vibrations, from starts that learned potentials proposed, and r²SCAN+rVV10, optB88-vdW and RPBE are single points on those structures. optB88-vdW is close kin to rev-vdW-DF2, so their agreement shows little, and RPBE has no dispersion, so it binds large fragments too weakly. A star marks what is adsorbed. Each fragment is alone in its cell on a clean face, where a film that grows is crowded and rough. Energies are electronic, with no zero-point energy unless they say so. The slab is Ru56, with its lowest 28 atoms held, in a cell of 0.93 nm² by 22.5 Å, with a dipole correction. Its k-mesh is 2×2 shifted for structures and 3×3 for energies, which are extrapolated from a Gaussian smearing of 0.2 eV. Each energy had a search for lower electronic states. rev-vdW-DF2's also tested for a magnet, and the other methods have spin only where it found one. Free molecules and solids were relaxed in rev-vdW-DF2 too, in cells and meshes of their own, and each method has one cutoff for them and the slab. Atoms count as bonded within 1.22 times the sum of their covalent radii plus 0.1 Å, and hollows of different stacking aren't told apart. Wavenumbers are with the slab held still, so by the reduced mass the stretch of a bond to one of its atoms is too low, by up to about half where that atom is much the lighter.", "search": "The learned potential PET-MAD relaxed 112 starts, which were made by docking it at random sites. It then tried 64 changes to the lowest. Another learned potential relaxed 144 more starts. DFT relaxed 5 of the proposed structures.", "known_errors": ["Against 9 binding energies of H, O and small molecules on Ru, Rh and Ir, derived from measurements, the mean absolute error was 0.33 eV (29% of the mean size) in rev-vdW-DF2, 0.49 (43%) in r²SCAN+rVV10, 0.33 (29%) in optB88-vdW and 0.29 (25%) in RPBE. In rev-vdW-DF2, all of them were too strong. RPBE's error is mostly that of NH₃ and two alkanes, which it binds too weakly or not at all. In rev-vdW-DF2, 7 differences between them of over 0.2 eV (0.61 on average) were 25% off, and 100% had the right sign. So rev-vdW-DF2 missed our pass mark (0.2 eV and 25%, with differences under 50% off and 85% right in sign). Trends between faces are barely tested. No measured case had a halogen, a precursor or a large ligand, or was on Mo or a compound.", "A random 75 early fragments were searched again, about three times as hard and from another seed. In rev-vdW-DF2 that found a state over 0.1 eV lower (3% of a mean formation energy) in 6 of them, by at most 0.8 eV. The larger ones among them had had about 50 to 65 starts on PET-MAD, where later ones have 112."], "adsorption_energy_eV": {"reaction": "CH3C(CH2)CH3(g) → CH3C(CH2)CH3*", "rev-vdW-DF2": -1.59, "r²SCAN+rVV10": -1.88, "optB88-vdW": -1.48, "RPBE": -0.35, "range": "1.53 eV, 115% of their mean size (0.40 eV without RPBE)", "signs": "agree"}, "formation_energy_eV": {"reaction": "4 CH4(g) → CH3C(CH2)CH3* + 4 H2(g)", "rev-vdW-DF2": 1.71, "r²SCAN+rVV10": 1.82, "optB88-vdW": 1.79, "RPBE": 3.33, "range": "1.62 eV, 75% of their mean size (0.11 eV without RPBE)", "signs": "agree"}, "desorption": {"about": "Whole, by detailed balance with an ideal gas, assuming that every collision sticks with no barrier, on 15 sites a nm². It may react sooner. The adsorbate's atoms vibrate harmonically on a rigid slab, with imaginary modes and those under 50 cm⁻¹ raised to that, which understates the entropy of what is loosely bound.", "°C": [200, 300, 400], "rev-vdW-DF2_zero_point_change_on_adsorbing_eV": -0.06, "free_energy_of_adsorption_at_10_Pa_eV": {"rev-vdW-DF2": [-0.34, -0.07, 0.2], "r²SCAN+rVV10": [-0.63, -0.37, -0.1], "optB88-vdW": [-0.23, 0.04, 0.3]}, "log10_rate_constant_per_s": {"rev-vdW-DF2": [0.4, 3.4, 5.4], "r²SCAN+rVV10": [-2.7, 0.8, 3.2], "optB88-vdW": [1.6, 4.3, 6.2], "range": [4.3, 3.5, 3.0]}, "unbound_at_this_structure_or_too_weakly_bound_for_a_rate_in": ["RPBE"]}, "in_rev-vdW-DF2": {"bonded": "C to 3 Ru; C to 1 Ru", "bonds_to_the_slab_Å": {"C1–Ru(s)": [2.21, 2.31, 2.33], "C4–Ru(s)": [2.15]}, "own_bonds_Å": {"C1–H3": 1.15, "C1–C4": 1.47, "C4–C5": 1.51, "C4–C9": 1.51}, "bader_charge_e": -0.29, "bader_charges_e": {"C1": -0.32, "C4": -0.07, "C5": 0.02, "C9": 0.02}, "work_function_eV": {"clean": 5.2, "with_it": 4.44}, "d_band_centre_of_the_bonded_atoms_when_clean_eV": -1.38, "largest_move_of_a_slab_atom_Å": 0.11, "wavenumbers_cm-1": "66 101 132 202 211 226 262 332 392 442 449 662 760 920 952 970 1012 1015 1075 1192 1207 1264 1340 1356 1395 1410 1426 1433 2468 2559 2859 2883 2911 2973 2977 3010", "poses_and_their_eV_above_it_on_the_structures_mesh": [["C to 3 Ru; C to 1 Ru", 0.0], ["C to 3 Ru; C to 1 Ru", 0.06], ["C to 2 Ru; C to 1 Ru", 0.06], ["C to 2 Ru; C to 1 Ru", 0.08], ["C to 3 Ru; C to 1 Ru", 0.12]], "structure_Å": "C1 0.00 0.00 1.62; H2 0.48 0.97 1.98; H3 -1.13 0.10 1.77; C4 0.55 -1.23 2.22; C5 -0.43 -2.20 2.84; H6 0.00 -3.21 2.91; H7 -0.68 -1.87 3.87; H8 -1.37 -2.27 2.26; C9 1.84 -1.09 3.00; H10 1.62 -0.78 4.04; H11 2.52 -0.35 2.56; H12 2.37 -2.06 3.05; Ru(s) -1.37 0.06 -0.24; Ru(s) 0.88 1.45 0.02; Ru(s) 0.89 -1.34 0.10"}, "run_times": ["a search for a fragment's poses with the learned potential PET-MAD (68 atoms): 262 s on 16 vCPUs (AMD EPYC).", "relaxations with a learned potential, and not DFT (68 atoms): 10 s on one shared H100.", "rev-vdW-DF2 relaxation of a slab, 6 runs (56 to 68 atoms): 27 to 238 s each on 16 vCPUs (AMD EPYC, Intel Xeon).", "rev-vdW-DF2 single point on a slab, with a search for lower electronic states, 3 runs (56 to 68 atoms): 19 to 230 s each on 16 vCPUs (AMD EPYC).", "r²SCAN+rVV10 single point on a slab, with a search for lower electronic states, 2 runs (56 to 68 atoms): 134 to 136 s each on 16 vCPUs (AMD EPYC).", "optB88-vdW single point on a slab, with a search for lower electronic states, 2 runs (56 to 68 atoms): 45 to 51 s each on 16 vCPUs (AMD EPYC, Intel Xeon).", "RPBE single point on a slab, with a search for lower electronic states, 2 runs (56 to 68 atoms): 38 to 65 s each on 16 vCPUs (AMD EPYC, Intel Xeon).", "rev-vdW-DF2 force constants of an adsorbate by finite differences in the DFT code, 2 runs (68 atoms): 392 to 570 s each on 16 vCPUs (AMD EPYC, Intel Xeon)."]}